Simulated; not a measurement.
{"material": "amorphous SiO₂/largely crystalline HfO₂ with an oxide layer of 75% Ti and 25% W", "family": "dipole layers between amorphous silica and largely crystalline hafnia", "design": {"dopant": "W", "codopant": "Ti", "share": 75}, "added_cations_1e14_per_cm2": {"Ti": 5.44, "W": 1.81}, "method": "Learned potentials made this structure. NEP89 quenched the two films, and PET-MAD relaxed them, and then, with every mass set to 25 u, melted the middle of the stack at 5000 K, held it at 3200 K for 4.5 ps, cooled it to 1400 K in 9 ps and then to 100 K, and relaxed it. r²SCAN at 500 eV (PAW, Γ point, dipole correction) then relaxed it for up to 12 steps, towards 0.12 eV/Å. Atoms tagged 0 stayed where the potentials put them, and those tagged 2 moved as one body. The undoped stacks' and crystalline oxides' values were calculated beforehand in the DFT code, with the same PAW files. A threshold shift is the vacuum step of a blank, which is the same stack with a layer of HfO₂, less this stack's.", "check_against_measurements": "This method missed its check: for six elements, differences between mean shifts were 0.32 V off, where 0.25 was allowed and predicting no change gives 0.44. That supports a large change's direction, and not its size. The other quantities are unchecked. Measured with Ti alone, in other stacks: about +0.25 V for 1 nm of its oxide (Maeng et al., Applied Physics Letters 96, 082905, 2010). No measured shift was compared for W.", "limits": "There is no silicon channel, gate metal or fixed charge, and the layer was put at the interface by hand. The potentials have no explicit long-range electrostatics. PET-MAD's energies favour large dipoles more than r²SCAN's do, so it probably exaggerates differences between layers. The slab's free faces can set its gap. The melt's height is fixed by an assumed volume for each oxide, which the added thickness mostly repeats.", "note": "This is one small glass. Its step scatters from glass to glass by 0.6 to 1.2 V, depending on the layer, so only the mean of many is a prediction. A state's shares are as the DFT code divides it among the atoms, and another division would give other shares.", "zero_of_the_shifts": "The blank only adds HfO₂ to HfO₂, which should shift nothing, yet its vacuum step lies 0.26 ± 0.05 V from that of the stack with no layer, for an unknown cause. So the zero of these shifts is unsure by about that much, and those from the blank were mostly more negative than the measured ones. This layer's mean shift is negative from the blank and positive from the stack with no layer, so the calculation doesn't show which way it moves a threshold.", "threshold_shift_of_all_cells_V": {"mean": -0.244, "standard_error": 0.078, "cells": 125, "mean_from_the_stack_with_no_layer": 0.011}, "r2SCAN": {"vacuum_step_hafnia_less_silica_eV": -0.391, "slab_gap_eV": 2.286, "highest_filled_state_shares": {"Si": 0.0, "O": 0.94, "Hf": 0.05, "Ti": 0.01, "W": 0.0}, "lowest_empty_state_shares": {"Si": 0.02, "O": 0.21, "Hf": 0.0, "Ti": 0.77, "W": 0.0}, "threshold_shift_V": -1.209, "largest_force_left_eV_per_angstrom": 0.285, "dopants": {"Ti": {"effective_coordination_number": 4.2, "oxygen_bond_angstrom": 1.864, "share_of_its_oxygens_on_Si": 0.3, "share_of_its_oxygens_on_Hf": 0.63}, "W": {"effective_coordination_number": 4.7, "oxygen_bond_angstrom": 1.847, "share_of_its_oxygens_on_Si": 0.2, "share_of_its_oxygens_on_Hf": 0.4}}, "Si_O_Si_bridges": 42, "oxygens_on_one_Si": 12, "O_O_bonds": 0}, "structure_from_the_learned_potentials": {"cell_angstrom": [10.5, 10.5, 29.0], "elements": "Si Si Si Si O Si O O O O O O O O Si O Si O O O O Si Si O Si O Si Si O Si O Si O O Si O O Si Si O Si O O O Si O Si O O O O O O O O Si O O O Si O O O O O O Si O O O Si O O O O Hf Hf Hf O O Hf O Hf O Hf O O Hf O O Hf Hf O O Hf Hf O O Hf Hf O O O O Hf O O Hf O Hf O O Hf O O O O O O O Hf O O O O Hf Hf O O O O O Hf Hf O O O O O O O O Hf Hf O O O O Ti W O Ti O O O O O O W O Ti Ti Ti O O O Ti O O O", "tags": "10110101010010101001100110010000001010010001110011011111001011010101111012222222211112211112212111111122111221212121221211121121221112221212222211111111111111111111111111", "positions_angstrom": [[5.879, 0.57, 12.909], [0.029, 0.477, 6.091], [5.056, 3.423, 12.185], [1.385, 1.133, 9.757], [0.359, 4.674, 5.452], [9.689, 2.926, 10.936], [9.82, 3.483, 7.474], [9.035, 1.603, 11.657], [0.684, 6.24, 7.662], [6.977, 10.435, 11.885], [0.181, 1.954, 5.44], [3.672, 9.9, 7.744], [10.181, 7.67, 9.935], [10.15, 7.222, 5.463], [4.504, 4.077, 9.34], [7.643, 7.976, 5.541], [10.223, 6.323, 8.966], [6.54, 6.491, 7.339], [8.519, 3.264, 5.171], [3.888, 9.623, 10.337], [1.864, 9.1, 12.011], [5.299, 6.483, 8.351], [2.772, 0.63, 7.142], [3.61, 3.418, 12.922], [8.49, 0.098, 11.306], [7.267, 3.893, 7.394], [9.726, 9.904, 8.612], [2.189, 6.027, 10.098], [4.418, 3.445, 7.843], [9.18, 8.419, 5.968], [9.658, 9.838, 5.292], [4.358, 3.107, 6.272], [4.987, 6.878, 5.26], [2.139, 1.494, 8.37], [0.69, 5.363, 12.532], [1.559, 10.446, 6.3], [4.284, 10.416, 12.737], [0.732, 6.16, 6.032], [6.57, 6.749, 5.751], [5.148, 7.985, 8.903], [3.713, 6.039, 5.923], [9.44, 8.628, 7.587], [3.912, 6.239, 7.527], [4.921, 3.127, 10.575], [3.732, 8.748, 9.013], [10.228, 6.729, 12.778], [8.556, 4.02, 8.348], [9.779, 0.637, 7.536], [5.899, 2.157, 12.719], [9.739, 5.584, 15.275], [2.232, 6.563, 5.53], [0.437, 2.372, 10.081], [5.573, 5.306, 9.394], [9.505, 9.481, 11.996], [8.55, 3.364, 9.837], [1.546, 2.146, 16.597], [7.074, 5.351, 5.1], [8.817, 5.601, 8.671], [10.243, 4.12, 11.947], [9.993, 3.36, 5.863], [0.703, 5.387, 9.837], [2.334, 0.979, 11.075], [3.708, 4.437, 5.575], [0.623, 10.164, 9.495], [3.584, 1.677, 6.183], [1.919, 6.174, 11.715], [7.146, 3.866, 5.769], [3.116, 4.777, 9.755], [2.637, 7.506, 9.462], [8.546, 10.212, 9.707], [3.068, 10.129, 11.611], [5.812, 2.971, 5.539], [0.913, 0.128, 20.36], [0.705, 6.652, 23.847], [7.708, 6.651, 23.84], [4.208, 0.032, 22.369], [5.957, 2.697, 23.47], [7.707, 0.034, 22.371], [5.957, 4.168, 22.077], [9.46, 6.696, 21.884], [9.456, 2.697, 23.476], [9.524, 10.122, 18.516], [5.863, 9.568, 19.444], [8.305, 3.301, 14.849], [5.409, 4.534, 16.929], [5.958, 6.695, 21.884], [9.458, 4.168, 22.086], [6.115, 0.893, 16.516], [6.07, 6.417, 17.68], [4.126, 5.428, 20.308], [7.314, 7.712, 16.79], [7.708, 5.282, 22.366], [7.703, 3.845, 23.897], [2.225, 6.511, 18.765], [0.708, 5.284, 22.372], [2.249, 9.43, 16.557], [10.355, 5.129, 17.888], [2.6, 9.592, 18.568], [2.673, 4.436, 19.242], [2.496, 1.007, 19.698], [5.66, 1.071, 18.547], [5.785, 4.178, 18.88], [2.454, 1.448, 21.887], [2.456, 9.42, 22.086], [9.367, 4.15, 19.509], [7.768, 2.65, 19.864], [4.219, 0.073, 20.338], [0.705, 0.035, 22.372], [5.959, 1.445, 21.886], [5.981, 6.217, 19.717], [2.454, 6.699, 21.888], [7.168, 5.965, 15.222], [4.207, 5.283, 22.368], [4.251, 10.147, 16.183], [4.209, 6.649, 23.842], [8.585, 8.184, 15.198], [9.456, 9.419, 22.08], [4.208, 3.842, 23.895], [3.689, 2.784, 19.994], [5.958, 9.417, 22.08], [5.765, 2.49, 19.938], [7.639, 10.42, 20.216], [7.15, 7.982, 19.749], [0.707, 1.402, 23.847], [8.987, 7.506, 18.0], [9.082, 8.736, 19.749], [2.457, 2.696, 23.472], [1.003, 7.885, 16.727], [7.706, 9.093, 23.897], [0.704, 9.094, 23.898], [0.43, 7.882, 19.738], [3.534, 4.6, 17.442], [2.555, 8.017, 19.943], [2.456, 7.947, 23.474], [4.208, 9.092, 23.896], [0.707, 3.845, 23.9], [0.761, 4.634, 20.238], [7.707, 1.402, 23.846], [4.582, 7.969, 19.719], [4.206, 1.4, 23.841], [2.457, 4.169, 22.083], [9.457, 1.448, 21.89], [5.958, 7.945, 23.47], [9.456, 7.946, 23.47], [6.501, 9.378, 17.485], [5.539, 2.717, 16.181], [2.836, 8.665, 14.748], [1.324, 0.595, 16.252], [3.024, 4.156, 14.465], [9.217, 4.03, 16.098], [7.774, 5.352, 20.263], [4.51, 9.154, 14.624], [0.156, 2.916, 16.247], [4.692, 7.544, 13.042], [5.664, 7.838, 15.248], [4.543, 5.237, 14.907], [7.944, 1.333, 17.104], [2.592, 2.791, 15.512], [5.784, 6.382, 13.778], [1.455, 4.873, 13.864], [0.259, 8.264, 11.627], [8.67, 1.228, 18.774], [8.692, 6.762, 14.248], [7.327, 6.926, 12.931], [5.723, 4.854, 12.589], [10.012, 2.408, 18.829], [0.354, 6.888, 18.049], [8.049, 4.227, 17.447], [2.071, 2.329, 18.123], [6.104, 0.108, 14.434]]}, "structure_after_r2SCAN": {"cell_angstrom": [10.5, 10.5, 29.0], "elements": "Si Si Si Si O Si O O O O O O O O Si O Si O O O O Si Si O Si O Si Si O Si O Si O O Si O O Si Si O Si O O O Si O Si O O O O O O O O Si O O O Si O O O O O O Si O O O Si O O O O Hf Hf Hf O O Hf O Hf O Hf O O Hf O O Hf Hf O O Hf Hf O O Hf Hf O O O O Hf O O Hf O Hf O O Hf O O O O O O O Hf O O O O Hf Hf O O O O O Hf Hf O O O O O O O O Hf Hf O O O O Ti W O Ti O O O O O O W O Ti Ti Ti O O O Ti O O O", "tags": "10110101010010101001100110010000001010010001110011011111001011010101111012222222211112211112212111111122111221212121221211121121221112221212222211111111111111111111111111", "positions_angstrom": [[5.726, 0.278, 12.773], [0.029, 0.477, 6.091], [4.834, 3.151, 12.105], [1.34, 1.118, 9.73], [0.359, 4.674, 5.452], [9.61, 2.848, 10.925], [9.82, 3.483, 7.474], [8.938, 1.514, 11.618], [0.684, 6.24, 7.662], [6.872, 10.256, 11.739], [0.181, 1.954, 5.44], [3.672, 9.9, 7.744], [10.174, 7.615, 9.944], [10.15, 7.222, 5.463], [4.482, 4.054, 9.345], [7.643, 7.976, 5.541], [10.236, 6.28, 8.972], [6.54, 6.491, 7.339], [8.519, 3.264, 5.171], [3.746, 9.64, 10.261], [1.722, 9.012, 11.954], [5.299, 6.483, 8.351], [2.772, 0.63, 7.142], [3.438, 3.226, 12.887], [8.408, 0.002, 11.272], [7.267, 3.893, 7.394], [9.726, 9.904, 8.612], [2.157, 6.003, 10.143], [4.418, 3.445, 7.843], [9.18, 8.419, 5.968], [9.658, 9.838, 5.292], [4.358, 3.107, 6.272], [4.987, 6.878, 5.26], [2.139, 1.494, 8.37], [0.616, 5.255, 12.585], [1.559, 10.446, 6.3], [4.11, 10.147, 12.653], [0.732, 6.16, 6.032], [6.57, 6.749, 5.751], [5.12, 7.976, 8.92], [3.713, 6.039, 5.923], [9.44, 8.628, 7.587], [3.912, 6.239, 7.527], [4.767, 2.951, 10.471], [3.683, 8.711, 8.982], [10.106, 6.606, 12.755], [8.556, 4.02, 8.348], [9.779, 0.637, 7.536], [5.651, 1.848, 12.584], [9.405, 5.01, 14.721], [2.232, 6.563, 5.53], [0.337, 2.313, 10.026], [5.566, 5.277, 9.376], [9.399, 9.386, 11.984], [8.501, 3.342, 9.821], [0.95, 1.556, 16.005], [7.074, 5.351, 5.1], [8.817, 5.601, 8.671], [10.19, 4.021, 11.936], [9.993, 3.36, 5.863], [0.71, 5.311, 9.797], [2.215, 0.951, 11.092], [3.708, 4.437, 5.575], [0.632, 10.134, 9.442], [3.584, 1.677, 6.183], [1.786, 6.143, 11.739], [7.146, 3.866, 5.769], [3.134, 4.796, 9.814], [2.6, 7.469, 9.46], [8.527, 10.17, 9.67], [2.89, 10.051, 11.537], [5.812, 2.971, 5.539], [0.261, -0.348, 19.777], [0.122, 6.15, 23.276], [7.125, 6.149, 23.269], [3.625, -0.47, 21.799], [5.374, 2.195, 22.899], [7.124, -0.468, 21.8], [5.374, 3.666, 21.507], [8.876, 6.194, 21.314], [8.873, 2.194, 22.906], [8.877, 9.511, 17.933], [5.337, 9.151, 18.973], [7.72, 2.915, 14.324], [5.274, 4.11, 16.354], [5.376, 6.193, 21.314], [8.875, 3.666, 21.515], [5.615, 0.492, 16.119], [5.535, 6.021, 17.18], [3.454, 5.024, 19.695], [6.897, 7.354, 16.526], [7.125, 4.78, 21.796], [7.12, 3.342, 23.327], [1.767, 5.911, 17.997], [0.125, 4.782, 21.802], [1.748, 8.852, 16.128], [9.886, 4.492, 17.262], [2.052, 8.985, 18.106], [2.136, 3.863, 18.463], [1.891, 0.466, 19.147], [5.108, 0.662, 18.121], [5.158, 3.766, 18.34], [1.871, 0.946, 21.317], [1.873, 8.918, 21.515], [8.81, 3.656, 18.948], [7.203, 2.183, 19.324], [3.626, -0.412, 19.786], [0.122, -0.468, 21.802], [5.376, 0.943, 21.316], [5.414, 5.768, 19.173], [1.87, 6.197, 21.318], [6.926, 5.625, 14.968], [3.624, 4.781, 21.798], [3.729, 9.798, 15.729], [3.626, 6.147, 23.272], [8.259, 7.865, 15.047], [8.873, 8.917, 21.51], [3.625, 3.34, 23.325], [3.094, 2.322, 19.397], [5.375, 8.915, 21.51], [5.202, 2.106, 19.451], [7.132, 9.933, 19.707], [6.672, 7.514, 19.093], [0.124, 0.9, 23.277], [8.554, 6.816, 17.642], [8.656, 8.192, 19.275], [1.874, 2.194, 22.902], [0.409, 7.366, 16.177], [7.123, 8.591, 23.327], [0.121, 8.592, 23.328], [0.02, 7.305, 19.183], [3.118, 4.01, 16.542], [2.114, 7.234, 19.389], [1.873, 7.445, 22.903], [3.625, 8.589, 23.326], [0.124, 3.343, 23.329], [0.241, 4.192, 19.619], [7.124, 0.9, 23.276], [4.111, 7.511, 19.174], [3.623, 0.898, 23.271], [1.874, 3.667, 21.513], [8.874, 0.946, 21.32], [5.375, 7.443, 22.899], [8.873, 7.444, 22.9], [5.952, 9.022, 17.051], [5.08, 2.297, 15.593], [2.557, 7.981, 14.474], [0.772, -0.024, 15.766], [2.784, 3.764, 14.565], [8.711, 3.546, 15.565], [7.194, 4.855, 19.708], [4.129, 8.717, 14.291], [-0.479, 2.27, 15.666], [4.451, 7.191, 12.654], [5.405, 7.53, 14.893], [4.428, 4.987, 14.61], [7.447, 0.949, 16.692], [1.975, 2.174, 14.925], [5.55, 6.084, 13.472], [1.399, 4.763, 13.895], [0.136, 8.131, 11.666], [8.158, 0.703, 18.326], [8.436, 6.495, 14.024], [7.148, 6.696, 12.703], [5.638, 4.546, 12.359], [9.489, 1.898, 18.375], [-0.128, 6.288, 17.484], [7.485, 3.776, 16.924], [1.485, 1.837, 17.534], [5.958, -0.317, 14.233]]}, "run_times": ["melt and quench of 2 cells with the learned potential PET-MAD, 64 runs (170 atoms): 3,708 to 6,446 s each on 4 vCPUs (AMD EPYC).", "r²SCAN relaxation, 128 runs (170 atoms): 111 to 1,023 s each on 16 vCPUs (AMD EPYC, Intel Xeon).", "HSE06 single point, 4 runs (170 atoms): 633 to 946 s each on 16 vCPUs (AMD EPYC, Intel Xeon)."]}